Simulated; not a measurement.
{"formula": "AgReBr6", "space_group": "R-3", "property": "magnetic ground state among collinear orders", "method": {"name": "r²SCAN+rVV10", "program": "dft", "known_error": "On oxides and halides that come out as metals without a U in our tests, it told rightly whether a magnet has a net moment or is an antiferromagnet in 25 of 44, and gave moments to 32 of 38 that have no magnetic order. Its competing phases and elements may have used any of our builds. Put on one zero, their energies agreed within 0.13 meV per atom in nine of ten, but about one magnetic run in fifty ended in another state."}, "notes": ["The moments are spins alone, and a site's is that within a sphere whose radius is about 0.4 of its atom's shortest bond. That holds only a third to three quarters of a 4d or 5d ion's spin.", "The values with spin–orbit coupling rest on a further run, with no atom moved and the spins started along c. All the others leave it out.", "The polarisation is averaged over about 0.1 eV.", "Without a U, r²SCAN+rVV10 can turn an insulating oxide or halide with moments into a metal.", "The magnetic orders were compared without spin–orbit coupling, which is strong on Re, and can change which is lowest.", "r²SCAN+rVV10 can give a metal moments that are too large, or that the real one lacks, and can choose the wrong order."], "caution": "Some of these results are doubtful; see the notes after them.", "values": {"magnetic_order": "ferromagnetic", "kind_of_order_is_decided_in_this_method": true, "net_moment_μB_per_formula_unit": 2.0, "magnetisation_T": 0.11, "site_moments_μB": {"Re": 1.43}, "spin_polarisation_at_fermi_level_percent": 100, "whole_band_gap_of_the_insulating_spin_eV": 1.1, "with_spin_orbit": {"sizes_of_spin_moments_μB": {"Re": 1.37}, "net_spin_moment_μB_per_formula_unit": 1.94}, "without_it_on_the_same_k_points": {"sizes_of_spin_moments_μB": {"Re": 1.43}, "net_spin_moment_μB_per_formula_unit": 2.0}, "list_of_orders": [{"order": "parallel spins", "energy_meV_per_magnetic_atom": 0}, {"order": "spins opposed in 1/3 of the Re–Re pairs at 6.45 Å and 1/6 at 7.01 Å", "energy_meV_per_magnetic_atom": 24}, {"order": "spins opposed in 2/3 of the Re–Re pairs at 6.45 Å and 1/3 at 7.01 Å", "energy_meV_per_magnetic_atom": 47}, {"order": "spins opposed in 2/3 of the Re–Re pairs at 6.45 Å and 2/3 at 7.01 Å", "energy_meV_per_magnetic_atom": 71}]}, "structure": {"cell": {"a": 6.446, "c": 17.81}, "sites": [["Ag", "3a", 0, 0, 0], ["Re", "3b", 0, 0, 0.5], ["Br", "18f", 0.005, 0.3633, 0.0873]], "relaxed_in": "r²SCAN+rVV10", "starting_structure": "a calculated one from the Open Quantum Materials Database"}, "ground_state": {"method": "r²SCAN+rVV10", "program": "dft", "energy_above_hull_meV_per_atom": 8}, "notes_on_the_results": {"notes": ["By their coarse meshes of k-points, the list's energies can be several meV off.", "This is the lowest state found from 11 collinear starts. The list's distances and energies, per Re, are from rougher runs with fewer k-points, on the structure relaxed from parallel spins. With the two compared states relaxed and with the full k-points, the best other state of short period (spins opposed in 2/3 of the pairs at 6.45 Å and 2/3 at 7.01 Å) lies 71 meV per Re higher. An order that turns over less often, as with two layers up and two down, or unevenly, as with one spin in four, lies closer to parallel spins, at +25 meV per Re with the full k-points, but isn't counted as the best other state. At least one more order whose period is longer than the shortest in its direction lies closer too, and isn't counted either. The list leaves out further states, from +81 up.", "The Re ions lie on a symmetry axis and, by a rough count from the net moment, may have their d level partly filled. Uniform strains that split it led to no clearly lower state, but no run started from a Jahn–Teller distortion that alternates from ion to ion. So r²SCAN+rVV10 could have missed a gap that needs such a distortion, or an order of the orbitals or charges.", "It is a half-metal, with its gap in the minority spin."]}}